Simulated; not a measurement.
{"material": "amorphous Zr₀.₇Ti₀.₃O₁.₄₅N₀.₃₆ on Si", "family": "amorphous insulators on silicon, germanium and other cubic channels", "design": {"channel": "Si", "host": "Zr", "guest": "Ti", "share": 0.3, "nitrogen": 0.2}, "what": "one periodic stack of amorphous Zr₀.₇Ti₀.₃O₁.₄₅N₀.₃₆ and Si(001), with two interfaces", "formula": "Ti12Zr28N18O69Si88", "method": "A stack is periodic, with two abrupt interfaces on Si(001), and has no native oxide, interlayer, hydrogen or fixed charge. The insulator has just enough extra anions to take the electrons of the faces' cut bonds. The insulator was melted and quenched between the faces by the learned potential PET-MAD, with every mass set to 25 u, under restraints that keep the channel whole, its back bonds free of anions, the anions apart and the film unpolarised. Then r²SCAN relaxed it for up to about eight steps at one k-point, with the channel's inner planes held, and lined up the two sides by the potentials at their atoms. The insulator's edges are medians over 6 cells of the glass alone, which PET-MAD quenched and r²SCAN relaxed. They are from PBE0 with 1/ε∞ of exact exchange, in one snapshot of PET-MAD's zero-point and 300 K vibrations. The channel's edges are HSE06's at r²SCAN's lattice, with the valence edge raised as spin–orbit coupling raises r²SCAN's. The code is our DFT code, but for the channel's lattice and spin–orbit shift and the glass's ε∞, which are VASP's.", "check_against_measurements": {"summary": "This method failed its check, against internal photoemission from one group on 12 channels and photoemission from seven groups on silicon. Between channels, a change in the insulator's conduction edge over the channel's valence edge was 0.68 eV off (root mean square), where 0.5 was allowed and predicting no change gives 0.70. A change of insulator was 0.69 eV off for electrons, against 0.64, and 0.87 for holes, against 0.92. Without silica, both were about twice as far off as predicting no change. Against internal photoemission, the conduction edges of insulators other than silica lay 0.5 eV too low on silicon, on average, and 0.5 eV too high on germanium. Barriers for holes were 0.7 eV too high on average, and Al₂O₃'s and HfO₂'s on silicon 0.9 to 2.3 eV too high. Nine of the alloy channels weren't compared, SiGe among them. The channel's gap, which the barrier for electrons subtracts, is unchecked, as are the density, the permittivity and the bonds.", "properties": {}}, "caveats": ["The potential feels no long-range field, and it sets where the ions near the interface end up, and so the interface's dipole. Melting eight pairs again in r²SCAN moved their mean barriers by up to 0.7 eV, and the standard errors leave that out.", "A stack has a gap if r²SCAN gives it over 0.3 eV at its one k-point. The others are averaged in, and the mean is unsound if they are the majority.", "By our own rule, a cell is partly crystallised if its cations' strongest Bragg peak is over half a perfect crystal's. Glassy ones have 0.15 to 0.4 of it, and some lie between.", "The hybrid's gaps of these glasses can miss those of real films by about 2 eV either way. Silica's is 9.9 eV against a measured 8.9 (Afanas'ev and Stesmans, 2000)."], "why_null": "On silicon, melts by this potential put the conduction edges of Al₂O₃, AlN and ZrO₂ 0.9 to 1.7 eV below those from internal photoemission, so such melts' barriers are left null where the cations are mostly Al or mostly Zr.", "against_photoemission": "This very pair wasn't compared. In the check's ZrO₂ on Si, the insulator's conduction edge over the channel's valence edge is 0.57 eV below the median of 3 series of measurements (whose values span 1.0 eV), and the barrier for holes is 0.30 eV above the median of 3 series of measurements (whose values span 0.6 eV). Nitrogen moves the valence edge, and this design may miss by another amount.", "this_stack": {"electron_barrier_ev": null, "hole_barrier_ev": null, "r2scan_gap_at_one_k_point_ev": 0.168}, "mean_of_all_stacks": {"electron_barrier_ev": null, "hole_barrier_ev": null, "percent_with_a_gap": 90.0}, "partly_crystallised": false, "strongest_bragg_peak_of_the_cations": 0.372, "mean_atom_of_the_channel_faces": {"bonds_to_insulator_anions": 2.0, "bonds_to_insulator_cations": 0.062, "bonds_along_the_face": 0.0, "share_with_under_four_bonds": 0.0}, "largest_force_left_ev_angstrom": 0.114, "quench_ps": 14.1, "structure_from_learned_potential": {"lattice_angstrom": [[10.88, 0.0, 0.0], [0.0, 10.88, 0.0], [0.0, 0.0, 29.153]], "sites_fractional": [["Si", 0.0278, 0.996, 0.4819], ["Si", 0.2206, 0.2248, 0.476], ["Si", 0.0139, 0.5279, 0.4756], ["Si", 0.2218, 0.7141, 0.4633], ["Si", 0.5249, 0.0155, 0.4679], ["Si", 0.7289, 0.2208, 0.4652], ["Si", 0.523, 0.5067, 0.4656], ["Si", 0.7237, 0.7239, 0.4647], ["Si", 0.1194, 0.3761, 0.4278], ["Si", 0.3707, 0.1247, 0.4259], ["Si", 0.1237, 0.8716, 0.4223], ["Si", 0.373, 0.6112, 0.4204], ["Si", 0.6266, 0.3658, 0.4182], ["Si", 0.8811, 0.1068, 0.427], ["Si", 0.6234, 0.8725, 0.4191], ["Si", 0.8755, 0.6203, 0.4218], ["Si", 0.9976, 0.2468, 0.3782], ["Si", 0.2496, 0.9994, 0.3758], ["Si", 0.9968, 0.7499, 0.3747], ["Si", 0.2443, 0.4907, 0.3748], ["Si", 0.493, 0.246, 0.3743], ["Si", 0.7533, 0.9975, 0.3745], ["Si", 0.4943, 0.747, 0.3739], ["Si", 0.751, 0.4973, 0.3735], ["Si", 0.125, 0.125, 0.3265], ["Si", 0.375, 0.375, 0.3265], ["Si", 0.125, 0.625, 0.3265], ["Si", 0.375, 0.875, 0.3265], ["Si", 0.625, 0.125, 0.3265], ["Si", 0.875, 0.375, 0.3265], ["Si", 0.625, 0.625, 0.3265], ["Si", 0.875, 0.875, 0.3265], ["Si", 0.0, 0.0, 0.2799], ["Si", 0.25, 0.25, 0.2799], ["Si", 0.0, 0.5, 0.2799], ["Si", 0.25, 0.75, 0.2799], ["Si", 0.5, 0.0, 0.2799], ["Si", 0.75, 0.25, 0.2799], ["Si", 0.5, 0.5, 0.2799], ["Si", 0.75, 0.75, 0.2799], ["Si", 0.125, 0.375, 0.2332], ["Si", 0.375, 0.125, 0.2332], ["Si", 0.125, 0.875, 0.2332], ["Si", 0.375, 0.625, 0.2332], ["Si", 0.625, 0.375, 0.2332], ["Si", 0.875, 0.125, 0.2332], ["Si", 0.625, 0.875, 0.2332], ["Si", 0.875, 0.625, 0.2332], ["Si", 0.0, 0.25, 0.1866], ["Si", 0.25, 0.0, 0.1866], ["Si", 0.0, 0.75, 0.1866], ["Si", 0.25, 0.5, 0.1866], ["Si", 0.5, 0.25, 0.1866], ["Si", 0.75, 0.0, 0.1866], ["Si", 0.5, 0.75, 0.1866], ["Si", 0.75, 0.5, 0.1866], ["Si", 0.125, 0.125, 0.1399], ["Si", 0.375, 0.375, 0.1399], ["Si", 0.125, 0.625, 0.1399], ["Si", 0.375, 0.875, 0.1399], ["Si", 0.625, 0.125, 0.1399], ["Si", 0.875, 0.375, 0.1399], ["Si", 0.625, 0.625, 0.1399], ["Si", 0.875, 0.875, 0.1399], ["Si", 0.9967, 0.0041, 0.0935], ["Si", 0.2542, 0.2443, 0.0935], ["Si", 0.9957, 0.5037, 0.091], ["Si", 0.249, 0.7511, 0.0931], ["Si", 0.5004, 0.0018, 0.0916], ["Si", 0.7461, 0.2553, 0.0907], ["Si", 0.5029, 0.4999, 0.0926], ["Si", 0.7574, 0.7458, 0.0925], ["Si", 0.1254, 0.3707, 0.0505], ["Si", 0.3782, 0.1263, 0.042], ["Si", 0.1222, 0.8776, 0.048], ["Si", 0.3789, 0.6293, 0.048], ["Si", 0.6272, 0.3837, 0.0405], ["Si", 0.8754, 0.1328, 0.0455], ["Si", 0.6345, 0.8769, 0.0492], ["Si", 0.8783, 0.6291, 0.0383], ["Si", 0.0272, 0.2328, 0.9998], ["Si", 0.2289, 0.0125, 0.9998], ["Si", 0.9838, 0.7882, 0.9946], ["Si", 0.2546, 0.4913, 0.0068], ["Si", 0.4683, 0.2896, 0.9968], ["Si", 0.7652, 0.9933, 0.0002], ["Si", 0.5272, 0.7371, 0.0036], ["Si", 0.7286, 0.5296, 0.9888], ["Ti", 0.3702, 0.3542, 0.9135], ["Ti", 0.0548, 0.1379, 0.7852], ["O", 0.1946, 0.9478, 0.6893], ["O", 0.866, 0.902, 0.7337], ["O", 0.2389, 0.1496, 0.7815], ["N", 0.6641, 0.3637, 0.5978], ["O", 0.9467, 0.7667, 0.6569], ["O", 0.482, 0.0427, 0.8888], ["O", 0.646, 0.082, 0.662], ["O", 0.1065, 0.1648, 0.6006], ["Zr", 0.3669, 0.1319, 0.841], ["Zr", 0.6427, 0.1557, 0.8988], ["O", 0.6622, 0.7961, 0.7952], ["Zr", 0.5327, 0.117, 0.7216], ["N", 0.691, 0.5376, 0.8387], ["O", 0.3088, 0.6719, 0.6756], ["Zr", 0.6478, 0.6364, 0.9011], ["N", 0.6141, 0.6313, 0.9752], ["O", 0.83, 0.2693, 0.6868], ["O", 0.2566, 0.4919, 0.8932], ["O", 0.8122, 0.5895, 0.5931], ["Ti", 0.0001, 0.5525, 0.7519], ["N", 0.248, 0.947, 0.9474], ["N", 0.0163, 0.4964, 0.8743], ["O", 0.4864, 0.4828, 0.8876], ["O", 0.3326, 0.4263, 0.5999], ["O", 0.9637, 0.4048, 0.6226], ["Zr", 0.4988, 0.7174, 0.6594], ["O", 0.9012, 0.6648, 0.7905], ["O", 0.5772, 0.2906, 0.6868], ["N", 0.1074, 0.6439, 0.4944], ["Zr", 0.5132, 0.4762, 0.5831], ["O", 0.776, 0.2715, 0.8779], ["O", 0.6388, 0.436, 0.7582], ["O", 0.4848, 0.4555, 0.5159], ["O", 0.0193, 0.0184, 0.9022], ["O", 0.4469, 0.0333, 0.7837], ["Ti", 0.5182, 0.8193, 0.7576], ["O", 0.1269, 0.1223, 0.9884], ["N", 0.068, 0.2254, 0.8432], ["O", 0.4864, 0.9472, 0.5155], ["Zr", 0.2566, 0.2888, 0.7257], ["O", 0.9496, 0.021, 0.6575], ["O", 0.3301, 0.3262, 0.8396], ["O", 0.9508, 0.4682, 0.5204], ["O", 0.0955, 0.7224, 0.7469], ["Zr", 0.4177, 0.8222, 0.5565], ["O", 0.1206, 0.1152, 0.4855], ["O", 0.1889, 0.3232, 0.658], ["Zr", 0.8394, 0.378, 0.5643], ["O", 0.0045, 0.2722, 0.9453], ["O", 0.4992, 0.7344, 0.8768], ["N", 0.788, 0.9214, 0.5984], ["Zr", 0.2204, 0.5266, 0.6443], ["N", 0.727, 0.0452, 0.9475], ["O", 0.5131, 0.2582, 0.943], ["O", 0.2599, 0.2674, 0.5278], ["N", 0.5315, 0.6735, 0.5825], ["Zr", 0.1503, 0.4035, 0.8377], ["Ti", 0.142, 0.8891, 0.9027], ["Ti", 0.9182, 0.0219, 0.5885], ["O", 0.765, 0.7697, 0.9014], ["O", 0.3337, 0.462, 0.709], ["Ti", 0.0935, 0.1743, 0.9045], ["O", 0.1046, 0.6288, 0.6047], ["O", 0.7801, 0.2902, 0.5097], ["O", 0.3591, 0.1411, 0.6072], ["Zr", 0.1213, 0.774, 0.5548], ["O", 0.5325, 0.2414, 0.848], ["N", 0.5377, 0.6671, 0.7326], ["Zr", 0.7575, 0.929, 0.6695], ["O", 0.7709, 0.4987, 0.934], ["O", 0.0696, 0.2234, 0.7275], ["O", 0.4722, 0.8325, 0.9661], ["O", 0.3403, 0.7996, 0.7747], ["O", 0.6249, 0.121, 0.4823], ["N", 0.8524, 0.1923, 0.5992], ["Zr", 0.7564, 0.9867, 0.7885], ["Ti", 0.3762, 0.6116, 0.8668], ["O", 0.8915, 0.4138, 0.7897], ["O", 0.4295, 0.906, 0.7035], ["Zr", 0.3324, 0.9781, 0.6401], ["Ti", 0.515, 0.4327, 0.7095], ["Zr", 0.2811, 0.6236, 0.7499], ["O", 0.8844, 0.1372, 0.7784], ["O", 0.6632, 0.1673, 0.7686], ["Zr", 0.9262, 0.5829, 0.6487], ["O", 0.2632, 0.2117, 0.9081], ["N", 0.3819, 0.5606, 0.8075], ["Ti", 0.2515, 0.2534, 0.5906], ["O", 0.7181, 0.0228, 0.856], ["N", 0.352, 0.3913, 0.9774], ["Zr", 0.508, 0.405, 0.817], ["O", 0.2826, 0.7763, 0.5105], ["O", 0.8721, 0.8907, 0.9837], ["N", 0.1483, 0.4774, 0.7732], ["N", 0.0097, 0.9335, 0.5371], ["Zr", 0.1118, 0.6196, 0.9122], ["O", 0.0763, 0.5355, 0.691], ["O", 0.0885, 0.7616, 0.8495], ["O", 0.7606, 0.7726, 0.5155], ["Zr", 0.8379, 0.9325, 0.9022], ["Zr", 0.0043, 0.2382, 0.6519], ["Zr", 0.7898, 0.2955, 0.7522], ["Zr", 0.4038, 0.8853, 0.9072], ["Zr", 0.719, 0.746, 0.5808], ["O", 0.8942, 0.905, 0.8291], ["Zr", 0.7178, 0.6198, 0.7747], ["O", 0.637, 0.9507, 0.733], ["O", 0.346, 0.1307, 0.7023], ["O", 0.1555, 0.5634, 0.9749], ["Zr", 0.2844, 0.9727, 0.7518], ["O", 0.2656, 0.9741, 0.857], ["O", 0.4854, 0.8874, 0.6196], ["Ti", 0.7111, 0.2348, 0.6362], ["O", 0.6202, 0.6183, 0.4768], ["O", 0.4377, 0.309, 0.7568], ["N", 0.2556, 0.8632, 0.5925], ["O", 0.2697, 0.7346, 0.897], ["Ti", 0.0059, 0.8037, 0.8018], ["O", 0.8453, 0.5536, 0.7131], ["O", 0.6833, 0.7625, 0.6579], ["N", 0.0346, 0.7811, 0.939], ["Zr", 0.8409, 0.4331, 0.8647], ["O", 0.0892, 0.9614, 0.7722], ["O", 0.5233, 0.5244, 0.656], ["Zr", 0.0269, 0.8786, 0.6996]]}, "structure_after_r2scan": {"lattice_angstrom": [[10.88, 0.0, 0.0], [0.0, 10.88, 0.0], [0.0, 0.0, 29.153]], "sites_fractional": [["Si", 0.0286, 0.9986, 0.4795], ["Si", 0.2228, 0.225, 0.4737], ["Si", 0.0175, 0.5284, 0.474], ["Si", 0.2251, 0.7164, 0.4619], ["Si", 0.5269, 0.0174, 0.4663], ["Si", 0.7303, 0.2229, 0.4638], ["Si", 0.525, 0.5081, 0.4641], ["Si", 0.7245, 0.7263, 0.4627], ["Si", 0.1221, 0.3766, 0.4271], ["Si", 0.372, 0.1248, 0.4252], ["Si", 0.1261, 0.8724, 0.4215], ["Si", 0.374, 0.6113, 0.4199], ["Si", 0.6283, 0.367, 0.4174], ["Si", 0.8818, 0.108, 0.4265], ["Si", 0.6239, 0.8743, 0.4181], ["Si", 0.8769, 0.621, 0.4217], ["Si", 0.9985, 0.2472, 0.3775], ["Si", 0.2504, 0.0004, 0.3749], ["Si", 0.9978, 0.7501, 0.3741], ["Si", 0.245, 0.4913, 0.374], ["Si", 0.4942, 0.2467, 0.3738], ["Si", 0.7539, 0.9988, 0.3738], ["Si", 0.495, 0.7473, 0.3735], ["Si", 0.752, 0.4989, 0.373], ["Si", 0.125, 0.125, 0.3265], ["Si", 0.375, 0.375, 0.3265], ["Si", 0.125, 0.625, 0.3265], ["Si", 0.375, 0.875, 0.3265], ["Si", 0.625, 0.125, 0.3265], ["Si", 0.875, 0.375, 0.3265], ["Si", 0.625, 0.625, 0.3265], ["Si", 0.875, 0.875, 0.3265], ["Si", 0.0, 0.0, 0.2799], ["Si", 0.25, 0.25, 0.2799], ["Si", 0.0, 0.5, 0.2799], ["Si", 0.25, 0.75, 0.2799], ["Si", 0.5, 0.0, 0.2799], ["Si", 0.75, 0.25, 0.2799], ["Si", 0.5, 0.5, 0.2799], ["Si", 0.75, 0.75, 0.2799], ["Si", 0.125, 0.375, 0.2332], ["Si", 0.375, 0.125, 0.2332], ["Si", 0.125, 0.875, 0.2332], ["Si", 0.375, 0.625, 0.2332], ["Si", 0.625, 0.375, 0.2332], ["Si", 0.875, 0.125, 0.2332], ["Si", 0.625, 0.875, 0.2332], ["Si", 0.875, 0.625, 0.2332], ["Si", 0.0, 0.25, 0.1866], ["Si", 0.25, 0.0, 0.1866], ["Si", 0.0, 0.75, 0.1866], ["Si", 0.25, 0.5, 0.1866], ["Si", 0.5, 0.25, 0.1866], ["Si", 0.75, 0.0, 0.1866], ["Si", 0.5, 0.75, 0.1866], ["Si", 0.75, 0.5, 0.1866], ["Si", 0.125, 0.125, 0.1399], ["Si", 0.375, 0.375, 0.1399], ["Si", 0.125, 0.625, 0.1399], ["Si", 0.375, 0.875, 0.1399], ["Si", 0.625, 0.125, 0.1399], ["Si", 0.875, 0.375, 0.1399], ["Si", 0.625, 0.625, 0.1399], ["Si", 0.875, 0.875, 0.1399], ["Si", 0.9966, 0.0049, 0.0933], ["Si", 0.2532, 0.2447, 0.0933], ["Si", 0.9955, 0.5039, 0.0908], ["Si", 0.2484, 0.7517, 0.093], ["Si", 0.4996, 0.0027, 0.0915], ["Si", 0.7456, 0.2562, 0.0908], ["Si", 0.5014, 0.5021, 0.0922], ["Si", 0.756, 0.7476, 0.0919], ["Si", 0.1254, 0.3718, 0.0499], ["Si", 0.3774, 0.1274, 0.041], ["Si", 0.122, 0.8788, 0.0472], ["Si", 0.3778, 0.6315, 0.0467], ["Si", 0.6265, 0.3854, 0.04], ["Si", 0.8749, 0.1343, 0.045], ["Si", 0.6327, 0.879, 0.0482], ["Si", 0.8781, 0.6298, 0.0374], ["Si", 0.0268, 0.2346, 0.9994], ["Si", 0.2265, 0.0151, 0.999], ["Si", 0.9818, 0.7912, 0.9946], ["Si", 0.2556, 0.4912, 0.0062], ["Si", 0.4678, 0.2916, 0.9965], ["Si", 0.7647, 0.9952, 0.9998], ["Si", 0.5257, 0.74, 0.0026], ["Si", 0.7263, 0.5321, 0.9885], ["Ti", 0.3743, 0.3559, 0.9126], ["Ti", 0.0591, 0.1377, 0.7857], ["O", 0.1998, 0.9487, 0.689], ["O", 0.8708, 0.9078, 0.7322], ["O", 0.24, 0.153, 0.7803], ["N", 0.6698, 0.3654, 0.5974], ["O", 0.9486, 0.7724, 0.6555], ["O", 0.4834, 0.0439, 0.8867], ["O", 0.6502, 0.0828, 0.6605], ["O", 0.1114, 0.1675, 0.5999], ["Zr", 0.3655, 0.1359, 0.8407], ["Zr", 0.6436, 0.1565, 0.8979], ["O", 0.6664, 0.7989, 0.794], ["Zr", 0.5348, 0.1166, 0.7202], ["N", 0.6884, 0.538, 0.8374], ["O", 0.3142, 0.676, 0.6739], ["Zr", 0.643, 0.6411, 0.9008], ["N", 0.614, 0.6351, 0.9736], ["O", 0.8319, 0.2742, 0.6858], ["O", 0.2546, 0.4925, 0.8918], ["O", 0.8181, 0.5941, 0.5913], ["Ti", 0.0029, 0.5577, 0.7509], ["N", 0.2466, 0.9503, 0.9459], ["N", 0.016, 0.4983, 0.8727], ["O", 0.4851, 0.4894, 0.8871], ["O", 0.3354, 0.4278, 0.5984], ["O", 0.9682, 0.4083, 0.6223], ["Zr", 0.503, 0.7172, 0.6578], ["O", 0.9041, 0.6699, 0.7898], ["O", 0.5741, 0.2902, 0.6841], ["N", 0.1089, 0.6475, 0.4921], ["Zr", 0.5163, 0.4766, 0.582], ["O", 0.776, 0.272, 0.8743], ["O", 0.6418, 0.4391, 0.756], ["O", 0.491, 0.4565, 0.515], ["O", 0.0193, 0.0206, 0.9011], ["O", 0.4486, 0.0409, 0.7829], ["Ti", 0.5232, 0.8225, 0.7566], ["O", 0.1251, 0.1241, 0.9852], ["N", 0.0715, 0.2246, 0.8429], ["O", 0.4899, 0.9483, 0.5143], ["Zr", 0.2566, 0.2922, 0.7246], ["O", 0.9565, 0.023, 0.6551], ["O", 0.3299, 0.3299, 0.8383], ["O", 0.96, 0.4653, 0.5196], ["O", 0.0984, 0.7245, 0.7466], ["Zr", 0.4198, 0.8249, 0.5552], ["O", 0.1213, 0.1176, 0.4838], ["O", 0.1906, 0.3268, 0.6571], ["Zr", 0.8452, 0.3795, 0.5628], ["O", 0.004, 0.2753, 0.9446], ["O", 0.4967, 0.7376, 0.8746], ["N", 0.7921, 0.9258, 0.5969], ["Zr", 0.2251, 0.5295, 0.643], ["N", 0.7287, 0.0477, 0.9464], ["O", 0.5142, 0.2602, 0.9425], ["O", 0.2627, 0.2682, 0.5258], ["N", 0.5346, 0.6741, 0.5817], ["Zr", 0.15, 0.4052, 0.8369], ["Ti", 0.1389, 0.8906, 0.9027], ["Ti", 0.9222, 0.0264, 0.5868], ["O", 0.7636, 0.7715, 0.8988], ["O", 0.335, 0.4654, 0.7068], ["Ti", 0.0962, 0.1751, 0.9059], ["O", 0.1075, 0.6314, 0.6032], ["O", 0.7809, 0.2938, 0.5085], ["O", 0.3639, 0.1434, 0.6049], ["Zr", 0.1215, 0.7756, 0.5528], ["O", 0.5285, 0.2501, 0.8499], ["N", 0.5434, 0.6725, 0.7311], ["Zr", 0.7633, 0.9308, 0.6684], ["O", 0.7691, 0.5, 0.9332], ["O", 0.0712, 0.225, 0.7266], ["O", 0.4713, 0.8341, 0.964], ["O", 0.3447, 0.8016, 0.772], ["O", 0.6257, 0.1238, 0.4809], ["N", 0.8581, 0.1971, 0.5982], ["Zr", 0.7596, 0.9923, 0.7879], ["Ti", 0.3736, 0.6135, 0.8662], ["O", 0.8914, 0.4203, 0.7887], ["O", 0.4356, 0.9169, 0.7034], ["Zr", 0.3331, 0.9821, 0.6387], ["Ti", 0.5174, 0.4304, 0.7084], ["Zr", 0.283, 0.6259, 0.7481], ["O", 0.8881, 0.1401, 0.7772], ["O", 0.6652, 0.1706, 0.767], ["Zr", 0.9327, 0.5867, 0.647], ["O", 0.2661, 0.2143, 0.9067], ["N", 0.3817, 0.5642, 0.8065], ["Ti", 0.255, 0.2549, 0.5886], ["O", 0.7185, 0.0257, 0.855], ["N", 0.3536, 0.3937, 0.9757], ["Zr", 0.5097, 0.4094, 0.816], ["O", 0.2851, 0.7776, 0.5097], ["O", 0.87, 0.8922, 0.982], ["N", 0.1492, 0.4782, 0.7715], ["N", 0.0097, 0.9374, 0.5352], ["Zr", 0.1107, 0.6202, 0.9124], ["O", 0.0833, 0.5424, 0.6899], ["O", 0.0889, 0.7627, 0.8494], ["O", 0.7611, 0.7745, 0.5139], ["Zr", 0.8389, 0.9329, 0.9022], ["Zr", 0.0087, 0.2414, 0.6516], ["Zr", 0.7962, 0.2968, 0.7521], ["Zr", 0.4024, 0.8881, 0.9059], ["Zr", 0.7231, 0.7491, 0.5792], ["O", 0.8978, 0.9104, 0.8282], ["Zr", 0.7219, 0.6223, 0.7745], ["O", 0.6425, 0.9531, 0.732], ["O", 0.3481, 0.1364, 0.7011], ["O", 0.156, 0.5628, 0.974], ["Zr", 0.2887, 0.9753, 0.7514], ["O", 0.2667, 0.9759, 0.8554], ["O", 0.4834, 0.8872, 0.6186], ["Ti", 0.7152, 0.236, 0.6353], ["O", 0.6203, 0.6215, 0.4745], ["O", 0.4392, 0.3165, 0.756], ["N", 0.2547, 0.869, 0.5904], ["O", 0.2689, 0.7348, 0.8969], ["Ti", 0.0082, 0.8073, 0.8016], ["O", 0.8531, 0.5588, 0.712], ["O", 0.6859, 0.7676, 0.6555], ["N", 0.0322, 0.7835, 0.9382], ["Zr", 0.838, 0.4365, 0.8668], ["O", 0.0932, 0.9626, 0.7716], ["O", 0.5258, 0.525, 0.6552], ["Zr", 0.031, 0.8824, 0.6985]]}, "definitions": "The barrier for holes is the channel's valence edge less the insulator's, and that for electrons is the insulator's conduction edge less the channel's. By our own rule, the glass's valence edge passes over one filled level for every 20 anions, which in oxides usually puts it 0.2 to 0.7 eV under the highest, and with nitrogen can put it further. Its conduction edge passes over up to as many empty levels that are spread over fewer than ten atoms.", "run_times": ["r²SCAN and HSE06 on the channel's crystal in our DFT code (8 atoms): 26 s on 16 vCPUs (Intel Xeon).", "melt, quench and vibrations of the glass with PET-MAD, 6 runs (104 atoms): 1,707 to 2,319 s each on 4 vCPUs (AMD EPYC).", "r²SCAN relaxation of the glass in our DFT code, 6 runs (104 atoms): 176 to 435 s each on 16 vCPUs (AMD EPYC, Intel Xeon).", "levels of the glass in our DFT code, once with HSE06 and twice with dielectric-dependent PBE0, 6 runs (104 atoms): 239 to 404 s each on 16 vCPUs (AMD EPYC, Intel Xeon).", "melt and quench of the insulator on the channel with PET-MAD, 10 runs (215 atoms): 553 to 1,482 s each on 16 vCPUs (AMD EPYC, Intel Xeon).", "r²SCAN relaxation of the stack in our DFT code, 10 runs (215 atoms): 117 to 419 s each on 16 vCPUs (AMD EPYC, Intel Xeon)."]}